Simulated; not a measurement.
{"material": "amorphous Al₃₈La₃₇Si₂₅ oxide", "family": "silicate glasses and oxynitrides", "design": {"base": "Si", "second": "La", "second_percent": 37, "third": "Al", "third_percent": 38, "fourth": null, "fourth_percent": 0, "nitrogen": 0}, "nominal_atomic_percent": {"Al": 14.48, "La": 14.1, "O": 61.9, "Si": 9.52}, "method": "One cell of this glass, which learned potentials quenched from the melt and DFT then relaxed. One cell's values scatter about the glass's. Springs kept the hot anions from pairing. So fast a quench leaves more disorder than a real glass has, and the composition may really crystallise or unmix. VASP then calculated the cells in r²SCAN+rVV10 at one k-point, without spin. A cell counts as relaxed if no force is over 0.15 eV/Å. A learned potential proposes how the ions follow a strain or a field, and directions in which it slides are pinned. That can leave one cell's modulus a fifth too high. The moduli are Voigt's averages, an upper bound. Neighbours are counted within 1.32 times the cation's usual distance to its three nearest anions, and their means are over the cations. The mean bond length averages each kind of bond's median. The formation energy is from the elements' crystals and molecules, whose runs had their own cutoff and k-meshes, with no correction. The electrons' responses are plain r²SCAN's. The spectrum is of independent electrons on a finer mesh, with the empty bands raised by HSE06's shift. Tauc's line is fitted where α is 30,000 to 200,000 per cm, and no gap is given where it ends well below the cells' lowest transitions. The index is at 633 nm, from ε∞ in a finite field, with that spectrum's dispersion.", "check_against_measurements": {"summary": "Against measurements on dense films and bulk glasses of oxides and oxynitrides, this method's mean error, and its root-mean-square error in a change, were: density 1% low and 5% (45 cases); Young's modulus 18% low and 21% (29 cases); index 1% high and 3% (34 cases); dielectric constant κ 3% low and 37% (76 cases); Tauc gap 13% low and 23% (31 cases, and 1 with no value). Over amorphous materials of all sorts, they were 1% high and 2% for 50 bond lengths, and 1% high and 13% for 53 coordination numbers. No formation energy or thermal conductivity was compared.", "properties": {"density": {"bar": "met", "least_change_taken_as_resolved": "12%"}, "Young's modulus": {"bar": "missed, with an error in a change of 21% (23% among films), against a bar of 11% and 64% for predicting no change", "least_change_taken_as_resolved": "26%"}, "refractive index": {"bar": "missed, with an error in a change of 4.1% among films, against a bar of 3.5% and 19% for predicting no change", "least_change_taken_as_resolved": "7%"}, "dielectric constant κ": {"bar": "missed, with an error in a change of 37% (45% among films), against a bar of 15% and 90% for predicting no change", "least_change_taken_as_resolved": "45%"}, "Tauc gap": {"bar": "missed, with an error in a change of 23%, against a bar of 9% and 39% for predicting no change", "least_change_taken_as_resolved": "26%"}, "mean bond length": {"bar": "missed, with an error in a change of 2.7% among films, against a bar of 2% and 22% for predicting no change", "least_change_taken_as_resolved": "4%"}, "mean coordination number": {"bar": "missed, with an error in a change of 13% (15% among films), against a bar of 10% and 69% for predicting no change", "least_change_taken_as_resolved": "17%"}}}, "atoms_in_the_cell": {"Al": 14, "La": 14, "O": 60, "Si": 9}, "density_g_per_cm3": 4.363, "youngs_modulus_gpa": 90.514, "mean_coordination": 5.297, "mean_bond_length_angstrom": 2.123, "formation_energy_ev_per_atom": -3.406, "bulk_modulus_gpa": 71.808, "shear_modulus_gpa": 35.085, "failures": [], "structure_from_the_learned_potential": {"cubic_cell_side_angstrom": 11.058, "positions_angstrom": {"Al": [[6.742, 0.653, 0.837], [10.996, 4.836, 6.386], [9.949, 5.18, 1.498], [7.67, 5.58, 4.968], [9.066, 9.37, 0.677], [4.718, 5.194, 4.512], [3.491, 10.185, 4.382], [8.932, 4.773, 9.997], [2.26, 6.799, 5.256], [3.485, 4.48, 1.625], [9.366, 8.315, 3.74], [1.305, 5.509, 3.264], [9.212, 2.982, 4.214], [0.498, 4.225, 9.463]], "La": [[6.714, 4.177, 1.876], [0.979, 8.702, 2.194], [4.605, 2.561, 9.742], [3.276, 8.964, 8.139], [10.838, 8.838, 6.63], [9.683, 1.833, 1.287], [3.163, 3.883, 6.902], [6.308, 2.312, 6.031], [5.739, 5.99, 8.588], [1.715, 1.733, 3.409], [6.504, 8.428, 5.365], [4.551, 7.628, 1.993], [10.318, 1.903, 7.611], [7.2, 9.816, 8.644]], "O": [[9.912, 4.029, 8.713], [10.006, 3.563, 5.715], [4.82, 10.044, 9.735], [2.01, 1.857, 5.891], [10.58, 1.984, 3.473], [5.196, 10.977, 1.111], [6.696, 1.179, 10.123], [0.702, 0.514, 9.548], [8.489, 5.86, 0.652], [7.965, 8.387, 10.748], [7.607, 5.717, 6.727], [1.063, 5.395, 5.061], [4.624, 3.544, 5.017], [0.082, 6.148, 2.243], [2.143, 10.436, 3.318], [10.71, 9.686, 0.056], [8.473, 8.161, 7.285], [7.888, 2.024, 7.915], [8.596, 6.944, 4.446], [3.685, 5.924, 5.743], [6.091, 6.23, 4.6], [4.174, 0.775, 4.734], [0.98, 1.334, 1.064], [10.232, 6.31, 6.992], [9.932, 0.029, 6.11], [5.47, 3.764, 7.805], [4.6, 8.912, 4.05], [2.888, 10.347, 6.143], [3.661, 4.668, 9.355], [1.274, 5.753, 9.808], [9.331, 1.726, 10.015], [3.096, 0.701, 10.675], [3.206, 9.251, 0.734], [8.24, 1.441, 4.69], [7.199, 10.755, 6.341], [4.61, 5.255, 2.748], [11.013, 8.517, 4.302], [7.499, 3.672, 10.166], [7.595, 3.922, 4.441], [0.946, 9.149, 8.77], [8.245, 10.85, 0.951], [4.128, 1.443, 7.383], [8.425, 9.712, 4.373], [2.1, 4.068, 2.636], [10.366, 4.295, 0.027], [1.893, 7.883, 6.495], [9.209, 3.947, 2.512], [9.616, 10.255, 8.744], [3.103, 5.901, 0.646], [4.554, 3.357, 0.848], [6.074, 6.39, 10.914], [0.98, 4.06, 7.6], [6.858, 7.56, 1.985], [1.628, 2.835, 9.961], [2.367, 6.964, 3.468], [3.618, 7.13, 9.403], [5.655, 8.289, 7.564], [9.62, 8.51, 2.047], [7.214, 2.074, 1.703], [8.359, 6.188, 9.074]], "Si": [[8.729, 6.574, 7.539], [2.837, 5.895, 10.082], [10.987, 10.101, 9.568], [4.078, 10.435, 0.066], [3.282, 0.882, 6.132], [1.575, 1.366, 10.64], [7.881, 2.187, 9.522], [7.363, 7.107, 0.524], [8.507, 11.032, 5.348]]}}, "structure_relaxed_by_dft": {"cubic_cell_side_angstrom": 11.039, "positions_angstrom": {"Al": [[6.719, 0.644, 0.851], [10.975, 4.832, 6.371], [9.933, 5.169, 1.502], [7.664, 5.554, 4.946], [9.06, 9.358, 0.674], [4.715, 5.183, 4.491], [3.49, 10.163, 4.388], [8.911, 4.773, 9.982], [2.273, 6.794, 5.25], [3.468, 4.464, 1.608], [9.371, 8.281, 3.734], [1.302, 5.499, 3.264], [9.187, 2.969, 4.196], [0.488, 4.227, 9.446]], "La": [[6.686, 4.174, 1.843], [0.997, 8.692, 2.187], [4.601, 2.536, 9.705], [3.287, 8.935, 8.131], [10.835, 8.827, 6.619], [9.663, 1.8, 1.297], [3.144, 3.894, 6.878], [6.285, 2.295, 5.999], [5.736, 5.952, 8.588], [1.71, 1.73, 3.416], [6.511, 8.394, 5.364], [4.562, 7.614, 1.992], [10.304, 1.896, 7.602], [7.196, 9.825, 8.628]], "O": [[9.879, 4.016, 8.695], [9.975, 3.578, 5.685], [4.815, 10.044, 9.72], [1.979, 1.852, 5.9], [10.559, 1.957, 3.474], [5.172, 10.956, 1.128], [6.686, 1.165, 10.116], [0.699, 0.549, 9.513], [8.47, 5.852, 0.665], [7.967, 8.374, 10.717], [7.578, 5.734, 6.704], [1.081, 5.383, 5.063], [4.593, 3.532, 4.988], [0.076, 6.145, 2.253], [2.148, 10.418, 3.316], [10.703, 9.703, 0.064], [8.468, 8.166, 7.269], [7.856, 2.005, 7.902], [8.61, 6.905, 4.433], [3.707, 5.925, 5.736], [6.095, 6.21, 4.543], [4.163, 0.774, 4.752], [0.974, 1.332, 1.069], [10.219, 6.305, 6.983], [9.916, 0.038, 6.104], [5.45, 3.744, 7.773], [4.593, 8.884, 4.06], [2.852, 10.323, 6.142], [3.651, 4.651, 9.325], [1.267, 5.766, 9.741], [9.316, 1.729, 10.013], [3.083, 0.7, 10.657], [3.19, 9.221, 0.73], [8.219, 1.431, 4.664], [7.175, 10.734, 6.321], [4.595, 5.241, 2.726], [11.015, 8.493, 4.304], [7.472, 3.672, 10.145], [7.562, 3.896, 4.428], [0.964, 9.157, 8.76], [8.221, 10.822, 0.966], [4.098, 1.43, 7.402], [8.433, 9.674, 4.375], [2.088, 4.055, 2.628], [10.357, 4.314, 0.017], [1.899, 7.85, 6.511], [9.206, 3.93, 2.515], [9.602, 10.253, 8.732], [3.075, 5.886, 0.639], [4.538, 3.341, 0.829], [6.062, 6.365, 10.926], [0.966, 4.039, 7.584], [6.854, 7.599, 1.98], [1.636, 2.859, 9.963], [2.378, 6.949, 3.461], [3.639, 7.113, 9.392], [5.656, 8.275, 7.554], [9.625, 8.508, 2.047], [7.203, 2.077, 1.69], [8.346, 6.188, 9.061]], "Si": [[8.712, 6.576, 7.523], [2.829, 5.882, 10.052], [10.978, 10.108, 9.553], [4.06, 10.418, 0.071], [3.254, 0.874, 6.145], [1.571, 1.384, 10.623], [7.862, 2.181, 9.511], [7.357, 7.105, 0.528], [8.492, 11.009, 5.335]]}}, "run_times": ["melt and quench on the learned potential PET-MAD-S 1.6 (with VASP's single points, to correct its pressure), 6 runs (97 to 100 atoms): 4,461 to 7,065 s each on 4 vCPUs (AMD EPYC, Intel Xeon).", "r²SCAN+rVV10 relaxation in VASP, 6 runs (97 to 100 atoms): 373 to 1,800 s each on 16 vCPUs (AMD EPYC, Intel Xeon).", "r²SCAN response to a field in VASP, 4 runs (97 to 100 atoms): 1,443 to 2,011 s each on 16 vCPUs (AMD EPYC, Intel Xeon).", "r²SCAN+rVV10 force constants in VASP, 4 runs (97 to 100 atoms): 913 to 1,250 s each on 16 vCPUs (AMD EPYC).", "r²SCAN+rVV10 elastic constants in VASP, 6 runs (97 to 100 atoms): 1,211 to 1,778 s each on 16 vCPUs (AMD EPYC, Intel Xeon).", "HSE06 levels in VASP, 4 runs (97 to 100 atoms): 272 to 330 s each on 16 vCPUs (AMD EPYC).", "r²SCAN optical spectrum in VASP, 4 runs (97 to 100 atoms): 713 to 1,124 s each on 16 vCPUs (AMD EPYC, Intel Xeon).", "r²SCAN response to a field in VASP (again, by damped steps, as the Born charges had missed their sum rule) (97 atoms): 2,501 s on 16 vCPUs (AMD EPYC)."]}